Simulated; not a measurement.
{"formula": "RbTl2AlF6", "space_group": "R-3m", "property": "relaxed structure and formation energy", "method": {"name": "r²SCAN", "program": "our DFT code", "known_error": "On oxides and halides in our tests, it missed measured formation enthalpies by 0.07 eV per atom and volumes by 1% on average. Its competing phases and elements may have used any of our builds. Put on one zero, their energies agreed within 0.13 meV per atom in nine of ten, but about one magnetic run in fifty ended in another state."}, "notes": ["A learned potential took the relaxation's first steps, and DFT finished it. No distortion of lower symmetry was looked for, except any that an order of spins or orbitals brings, so the crystal may be unstable against one.", "The values with spin–orbit coupling rest on a further run, with no atom moved. All the others leave it out. In our tests on six compounds, our DFT code and VASP differed by 0.01 eV per atom on average in the coupling's effect on the formation energy.", "The hull is built from a list of measured and predicted phases of these elements, in the same method. Most of those were relaxed by a learned potential and then loosely by DFT, which in a few left the potential's cell as it was.", "Without spin–orbit coupling, which lowers free atoms of Tl, Pb, Bi and Po, the cohesive energy is too high.", "The formation energy is relative to bcc Rb, hcp Tl, fcc Al and F₂ molecules.", "Our list of phases has no other structure of this formula, so none was compared.", "Without spin–orbit coupling, the gap in r²SCAN of a halide of Tl or Pb is typically about 10% too narrow.", "With spin–orbit coupling a gap in r²SCAN is usually too narrow, so it needn't be nearer the real one than the gap without."], "structure": {"cell": {"a": 5.891, "c": 18.258}, "sites": [["Rb", "3a", 0, 0, 0], ["Tl", "6c", 0, 0, 0.2205], ["Al", "3b", 0, 0, 0.5], ["F", "18h", 0.1474, 0.8526, 0.5561]], "relaxed_in": "r²SCAN", "before_relaxation": {"source": "a calculated one from the Alexandria database", "space_group": "R-3m", "cell": {"a": 6.031, "c": 18.303}, "sites": [["Rb", "3a", 0, 0, 0], ["Tl", "6c", 0, 0, 0.2201], ["Al", "3b", 0, 0, 0.5], ["F", "18h", 0.1457, 0.8543, 0.557]]}}, "values": {"formation_energy_eV_per_atom": -2.962, "energy_above_hull_meV_per_atom": 2, "cohesive_energy_eV_per_atom": 4.34, "band_gap_eV": 5.06, "gap_is_direct": true, "least_direct_gap_eV": 5.06, "density_g_per_cm3": 5.77, "volume_Å3_per_atom": 18.29, "magnetic_order": "none", "formation_energy_with_spin_orbit_eV_per_atom": -2.923, "band_gap_with_spin_orbit_eV": 4.84, "least_direct_gap_with_spin_orbit_eV": 4.84, "dimensions_of_bonding": 3, "is_polar": false, "nearest_neighbours_Å": {"Al–F": 1.82, "Tl–F": 2.76, "Rb–F": 2.77}, "neighbours": {"Rb": "6 F at 2.77 Å", "Tl": "9 F (3 at 2.76 and 6 at 2.95 Å)", "Al": "6 F at 1.82 Å [AlF₆ octahedron]", "F": "1 Al at 1.82 Å, 3 Tl (1 at 2.76 and 2 at 2.95 Å) and 1 Rb at 2.77 Å"}, "shortest_distances_of_other_pairs_Å": {"Tl–Al": 3.54, "Tl–Tl": 3.93, "Rb–Tl": 3.98}, "lowest_mixture_of_other_formulas": [{"formula": "Tl3AlF6", "space_group": "Pnma", "share_of_atoms": 0.667, "formation_energy_eV_per_atom": -2.735, "structure_is_by_analogy": true}, {"formula": "Rb3AlF6", "space_group": "I4/m", "share_of_atoms": 0.333, "formation_energy_eV_per_atom": -3.421, "structure_is_from": "OQMD"}], "energy_above_that_mixture_meV_per_atom": 2}, "notes_on_the_results": {"notes": ["Through its 9 F, Tl shares faces with 3 Tl and 3 Al, and corners with 6 Tl. Through its 6 F, Al shares faces with 6 Tl. That count leaves out Rb.", "The relaxed crystal is itself among the listed phases, one from Alexandria.", "No moments survive from a start with parallel spins.", "The band gap is direct, at the zone-boundary point k = (0, 0.5, 1). Here k is in the reciprocal axes of the conventional cell."]}, "run_times": {"relaxation_and_ground_state": ["The learned potential PET-MAD, first guess at the structure, which DFT may not use (10 atoms): 11 s on 4 vCPUs (Intel Xeon).", "Our DFT code, r²SCAN single point, 3 runs (10 atoms): from 6 s (50 k-points) to 8 s (4×4×4 k-mesh, spin-polarised) on 4 vCPUs (AMD EPYC), summing to 21 s.", "Our DFT code, r²SCAN relaxation (10 atoms, 4×4×4 k-mesh, 5 steps): 14 s on 4 vCPUs (Intel Xeon).", "Our DFT code, r²SCAN single point with band energies, 3 runs (10 atoms, 4×4×4 k-mesh): from 6 s (bands at 13 k-points) to 9 s (bands at 50 k-points) on 4 vCPUs, summing to 22 s.", "Our DFT code, r²SCAN+SOC single point with band energies (10 atoms, 50 k-points, bands at 10 k-points): 10 s on 4 vCPUs (AMD EPYC).", "Our DFT code, r²SCAN+SOC single point with band energies (10 atoms, 50 k-points, with a search for the band edges over many further k-points): 6 s on 16 vCPUs (AMD EPYC).", "Together these used 6.8 vCPU-minutes."]}}